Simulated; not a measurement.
{"property": "energy of a planar fault", "host": "C", "host_structure": "diamond-cubic", "fault": "intrinsic stacking fault on (1 1 1)", "condition": "10×10²⁰ free electrons per cm³", "series": ["The intrinsic stacking fault on (1 1 1) in diamond-cubic C, by free carriers"], "definition": "The energy is the excess over the perfect crystal, for each unit of the fault's area. The carriers have a uniform background of opposite charge in place of dopants, in the neutral crystal's lattice. The smearing weakens their binding, and a deep level can draw only on the carriers of this short cell.", "method": "r²SCAN, with plane waves and PAW, in a periodic cell of 46 atoms with no vacuum, and one fault in its 47 Å. The stacking defines the structure, so none was searched for. The atoms and the cell relaxed along the normal, keeping the threefold symmetry. The plane waves faded out smoothly about a cutoff of 390 eV, with Gaussian smearing of 0.1 eV, and energies are taken to zero width. It was relaxed on 20×20×1 k-points, and its energy is on 40×40×2. The DFT code's search for lower electronic states ran on each final structure, and included magnetic ones. HSE06, PBEsol and LDA repeated it as single points on r²SCAN's structures, at 390, 390 and 390 eV. The structures were scaled by 0.998 for PBEsol and 0.992 for LDA, which brings the pure host to that functional's own volume. HSE06 took the coarser mesh, and its energies add r²SCAN's change from that to the finer one. There is no spin–orbit coupling, and no vibration or temperature. Neighbours are listed out to 1.88 Å, or to 1.22 times the nearest one's distance if that is more.", "known_errors": "Against measured intrinsic, I2 and single Shockley faults in 20 semiconductors, the median error was 10% (6 mJ/m²) in r²SCAN, 11% in HSE06, 18% in PBEsol and 29% in LDA. r²SCAN missed by a factor of 1.7 to 4.6 in ZnO, where it was low, and in GaN, InN, BeO, ZnS and ZnSe, where it was high. Other stackings' energies weren't checked. Cells half as long again moved 14 faults' energies by 1.2 mJ/m² (0.5%) on average, and at most by 9 (2.5%). The effect of strain or of carriers hasn't been checked against measurements.", "fault_energy_mJ_per_m2": {"r2SCAN": 342, "HSE06": 359, "PBEsol": 296, "LDA": 317}, "agreement": "The methods agree on the sign. They span 63, or 19% of their mean size.", "at_the_fault_r2SCAN": {"energy_for_each_cell_of_the_plane_meV": 117.1, "area_of_that_cell_ang2": 5.49, "on_the_coarser_mesh_mJ_per_m2": 342, "expansion_along_the_normal_ang": 0.054, "layers_by_cubic_or_hexagonal_stacking": "ccccccccccchhcccccccccc", "nearest_inequivalent_atoms": [{"element": "C", "height_ang": -4.39, "stacking": "cubic", "neighbours_ang": "4 C at 1.541", "bader_charge_e": -0.01}, {"element": "C", "height_ang": -3.88, "stacking": "cubic", "neighbours_ang": "4 C at 1.541", "bader_charge_e": 0.0}, {"element": "C", "height_ang": -2.34, "stacking": "cubic", "neighbours_ang": "4 C at 1.542", "bader_charge_e": 0.0}, {"element": "C", "height_ang": -1.82, "stacking": "hexagonal", "neighbours_ang": "3 C at 1.543, 1 C at 1.563", "bader_charge_e": -0.01}, {"element": "C", "height_ang": -0.26, "stacking": "hexagonal", "neighbours_ang": "3 C at 1.544, 1 C at 1.563", "bader_charge_e": -0.01}]}, "perfect_crystal_r2SCAN": {"space_group": "Fd-3m (227)", "unstrained_cell_to_which_the_indices_refer": {"a_ang": 3.56, "b_ang": 3.56, "c_ang": 3.56, "alpha": 90.0, "beta": 90.0, "gamma": 90.0}, "bulk_modulus_at_fixed_shape_and_sites_GPa": 452, "unstrained_gap_eV": 4.36, "atoms": [{"element": "C", "neighbours_ang": "4 C at 1.541", "bader_charge_e": -0.01}]}, "structure_r2SCAN": {"space_group": "P-3m1 (164)", "cell_ang": [[2.517, 0.0, 0.0], [1.259, 2.18, 0.0], [0.0, 0.0, 47.325]], "atoms_ang": ["C 0.000 0.000 -0.026", "C 0.000 0.000 1.516", "C 2.517 1.453 2.030", "C 2.517 1.453 3.571", "C 1.259 0.727 4.085", "C 1.259 0.727 5.626", "C 0.000 0.000 6.140", "C 0.000 0.000 7.682", "C 2.517 1.453 8.195", "C 2.517 1.453 9.737", "C 1.259 0.727 10.251", "C 1.259 0.727 11.792", "C 0.000 0.000 12.306", "C 0.000 0.000 13.847", "C 2.517 1.453 14.361", "C 2.517 1.453 15.903", "C 1.259 0.727 16.416", "C 1.259 0.727 17.958", "C 0.000 0.000 18.471", "C 0.000 0.000 20.012", "C 2.517 1.453 20.526", "C 2.517 1.453 22.066", "C 1.259 0.727 22.584", "C 1.259 0.727 24.146", "C 2.517 1.453 24.668", "C 2.517 1.453 26.231", "C 1.259 0.727 26.749", "C 1.259 0.727 28.288", "C 0.000 0.000 28.802", "C 0.000 0.000 30.343", "C 2.517 1.453 30.857", "C 2.517 1.453 32.398", "C 1.259 0.727 32.912", "C 1.259 0.727 34.454", "C 0.000 0.000 34.967", "C 0.000 0.000 36.509", "C 2.517 1.453 37.022", "C 2.517 1.453 38.564", "C 1.259 0.727 39.078", "C 1.259 0.727 40.619", "C 0.000 0.000 41.133", "C 0.000 0.000 42.675", "C 2.517 1.453 43.188", "C 2.517 1.453 44.730", "C 1.259 0.727 45.244", "C 1.259 0.727 46.785"]}, "run_times": ["r²SCAN relaxation of the perfect crystal, in the DFT code (2 atoms): 6 s on 8 vCPUs (AMD EPYC).", "r²SCAN relaxation of a fault, with single points of it and of the perfect crystal, in the DFT code (46 atoms): 407 s on 16 vCPUs (Intel Xeon 6975P-C).", "HSE06 single points on r²SCAN's structures, in the DFT code (46 atoms): 771 s on 16 vCPUs (Intel Xeon 6975P-C).", "PBEsol search for the perfect crystal's volume, in the DFT code (2 atoms): 3 s on 8 vCPUs (AMD EPYC).", "PBEsol single points on r²SCAN's structures, in the DFT code (46 atoms): 397 s on 16 vCPUs (Intel Xeon 6975P-C).", "LDA search for the perfect crystal's volume, in the DFT code (2 atoms): 3 s on 8 vCPUs (AMD EPYC).", "LDA single points on r²SCAN's structures, in the DFT code (46 atoms): 242 s on 16 vCPUs (Intel Xeon 6975P-C)."]}